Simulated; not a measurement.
{"formula": "Y3Nb2Al9", "space_group": "Immm", "property": "Bader charges", "method": {"name": "r²SCAN, with Bader's analysis of the density", "program": "our DFT code", "known_error": "In our tests on over 100 crystals, our DFT code's and VASP's mean charges of an element differed by 0.01 e in the median, and by about 0.3 e at most, in perchlorates, where our DFT code's match a calculation with all the electrons."}, "notes": ["Sites are numbered by element in the order of the structure's list, and are given only where an element's atoms differ by 0.05 e or more.", "A Bader charge is not an oxidation state: in a salt it's usually smaller, and in an alloy it also counts how the atoms share the space.", "Our own script averages the atoms' charges, and gives any maximum of the density on a bond between two like atoms of a non-metal or metalloid to those atoms.", "Electrons between the atoms, as in an electride, count as an atom's unless the density has a maximum there."], "structure": {"cell": {"a": 4.278, "b": 9.662, "c": 13.378}, "sites": [["Y", "2a", 0, 0, 0], ["Y", "4i", 0, 0, 0.2995], ["Nb", "4h", 0, 0.1853, 0.5], ["Al", "2d", 0.5, 0, 0.5], ["Al", "8l", 0, 0.2819, 0.1348], ["Al", "8l", 0, 0.3632, 0.3416]], "relaxed_in": "r²SCAN", "starting_structure": "a calculated one from the Alexandria database"}, "values": {"mean_charges_e": {"Y": 1.54, "Nb": -0.25, "Al": -0.46}, "charges_of_unlike_sites_e": {"Y1": 1.59, "Y2": 1.52, "Al1": -0.13, "Al2": -0.39, "Al3": -0.61}, "mean_basin_volumes_Å3": {"Y": 16.6, "Nb": 21.9, "Al": 20.3}}, "ground_state": {"method": "r²SCAN", "program": "our DFT code", "energy_above_hull_meV_per_atom": 111, "magnetic_order": "none"}, "run_times": {"this_property": ["Our DFT code, r²SCAN single point with Bader charges (14 atoms, 324 k-points): 14 s on 16 vCPUs (AMD EPYC)."]}}